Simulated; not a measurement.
{"formula": "MgHf3Co4", "space_group": "R-3m", "property": "plasma frequency and Fermi velocity", "method": {"name": "r²SCAN", "program": "The DFT code and BoltzTraP2 26.3.1", "known_error": "In our tests on 28 metals, its plasma frequencies missed the measured ones by 13% in the median and were mostly too high, most of all in the magnets Fe and FeSn, at 1.7 and 2.6 times the measured."}, "notes": ["BoltzTraP2 interpolated the bands from 1248 irreducible k-points. The sums over the Fermi surface are at 300 K, without spin–orbit coupling. The plasma frequency is Drude's, unscreened. All electrons are taken to have one mean free path λ, which isn't calculated. Correlations that make electrons heavier are left out.", "These are the figures of the magnetic order that is given, and can change much with that order.", "The remaining notes are on the crystal's structure and ground state.", "r²SCAN puts the magnetic metals Cr, Fe and Co too low in energy beside many of their compounds, so one that has been made can seem unstable, most of all where that element is among its competing phases.", "r²SCAN can give a metal moments that are too large, or that the real one lacks, and can choose the wrong order."], "structure": {"cell": {"a": 4.409, "c": 21.627}, "sites": [["Mg", "3a", 0, 0, 0], ["Hf", "3b", 0, 0, 0.5], ["Hf", "6c", 0, 0, 0.2546], ["Co", "6c", 0, 0, 0.1275], ["Co", "6c", 0, 0, 0.3779]], "relaxed_in": "r²SCAN", "starting_structure": "a guess, made by putting other elements into a known structure and scaling its cell"}, "values": {"plasma_frequency_eV": 3.9, "rms_fermi_velocity_1e5_m_per_s": 5.12, "resistivity_times_mean_free_path_1e-16_ohm_m2": 17.2, "lowest_plasma_frequency_eV": 3.84, "highest_plasma_frequency_eV": 3.94, "resistivity_times_mean_free_path_along_best_axis_1e-16_ohm_m2": 17.0, "resistivity_times_mean_free_path_along_worst_axis_1e-16_ohm_m2": 17.6, "spin_polarisation_of_current_percent": 75}, "ground_state": {"method": "r²SCAN", "program": "dft", "energy_above_hull_meV_per_atom": 16, "magnetic_order": "ferromagnetic"}, "notes_on_the_results": {"notes": ["The plasma frequency is 3.94 eV in the ab plane and 3.84 along c, with a root mean square of 3.90.", "The resistivity times λ is 17.0 × 10⁻¹⁶ Ω m² in the ab plane and 17.6 along c, with a harmonic mean of 17.2.", "The mean plasma frequency is 3.65 eV for the majority spin and 1.38 eV for the minority spin, which add in squares. In these sums the two spins have 0.28 and 0.06 states per eV and atom, with root-mean-square velocities of 5.28 and 4.30 × 10⁵ m/s. With one relaxation time, the current's spin polarisation is 75%, in favour of the majority spin."]}, "run_times": {"this_property": ["r²SCAN single point with band energies, 8 runs (8 atoms, 864 k-points, spin-polarised): from 20 s (bands at 88 k-points) to 39 s (bands at 624 k-points) on 16 vCPUs (AMD EPYC), summing to 3.9 min.", "BoltzTraP2, band interpolation and Boltzmann transport, 4 runs (8 atoms, 7 bands): from 6 s (88 irreducible k-points) to 14 s (1,248 irreducible k-points) on 4 vCPUs (AMD EPYC), summing to 33 s.", "Together these used 64 vCPU-minutes."]}}